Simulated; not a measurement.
{"film": "amorphous In–Ga oxide (In:Ga = 1:5)", "defect": "one Cl in place of an O", "series": "Cl atoms in place of O in amorphous In–Ga oxide (In:Ga = 1:5), from site to site", "method": "Plane-wave PAW DFT in our DFT code, at the one k-point (¼, ¼, ¼) and at the film's own fixed lattice. r²SCAN found the structures, with the middle of a smooth cutoff at 330 eV in the searches and then at 540 eV. HSE06, DD-PBE0 and HISS are single points at those structures, at 510 eV. DD-PBE0 has 1/ε∞ = 0.298 of exact exchange, by the film's calculated ε∞, and HISS is a double range-separated hybrid. An even number of electrons was relaxed without spin, and then tested for a lower magnetic state in r²SCAN, but not in the hybrids. \"HSE06, relaxed\" is no single point, but has each structure converged again in HSE06. At each charge DFT relaxed starting structures about the site. Where a first round of those gave a form of the wanted sort, with an even number of electrons, a learned potential proposed more. The lowest form of that sort was taken, which needn't be the lowest in the cell. Where hops were searched, it then settled, step by step, into any lower minimum that it reaches with its charge kept, either over less than 0.2 eV or, if that minimum is no hop away, by a way no higher than its lowest hop. The film wasn't annealed about it. At +1 it's the ion Cl⁻ at the chosen O's site, or within 2.5 Å of it. At −1, r²SCAN searched for a form that traps two further electrons on metals, of which one lies within 4.2 Å of that site or of the ion. Where there is none, or the level (+1/−1) lies over the conduction edge, it's a shallow donor as far as this search shows, and any such trap is at most metastable. Its starts had the ion at or beside its site, so that form and level are for an ion that has had no time to diffuse away. Parting into a neutral vacancy and a distant ion is often lower, and is estimated apart, where both were calculated. That adds the vacancy's formation energy to that of the added ion that is its cell's lowest in r²SCAN, with no interaction or barrier. Charge 0 wasn't searched, since all three traps of one electron that we tested gave it to the band in a larger cell. A formation energy has the Fermi level at the same method's conduction edge, counts Cl from ½Cl₂ and O from ½O₂ at rest, and has Kumagai and Oba's correction for a charge's images. A level (q/q′) is the Fermi level at which those charges' lowest forms tie. Unless they say otherwise, levels are counted from the same method's conduction edge in the perfect cell, with its atoms at rest, so a positive one is in the band. The valence edge is that cell's highest filled level, and a level under it means that the holes would rather be in the band. Two charges' forms may lie at different places, and what is calculated from both then includes the energy of that move. The edges are from a 2×2×2 mesh through Γ. Electrons that spread over more than a quarter of the atoms are the band's, and give no value. Atoms' charges and spins, lengths and harmonic wavenumbers are r²SCAN's, the last with all but the defect's own atoms held. A free energy adds the ideal gases, those atoms' modes and an O₂'s spin states, less the chosen O's three modes for each O of the film that those atoms include or replace, and no other change in the film's vibrations or edges. To see whether the glass itself had relaxed, each of r²SCAN's forms was undone and relaxed, which can miss a gain. A form one hop away wasn't, and may include one. It's the end of a hop that was recorded, and others may end lower. In, Ga and Zn count as bonded to O, F or N within 2.65, 2.35 and 2.5 Å, and to Cl within 0.35 more. Two anions are bonded within 2.1 Å, or 2.3 with Cl. A metal's count of O leaves out an added O₂. Its bond to O is broken or made if it passes that length by 0.15 Å on both sides. Coordinates are in Å from the middle of the defect's anions, or from the O that has most of a lone hole, as are a form's distances to the chosen site and to other forms. The film's change leaves out any atom that is added or taken out, with its bonds.", "film's_making": "The film is modelled by 8 cubic, periodic and stoichiometric cells of 180 atoms, with no surface and no hydrogen of their own. A learned potential cooled each from a melt, at 10 K/ps from 1,900 to 700 K, at no pressure. r²SCAN relaxed the cells to zero pressure, though a cube keeps a shear stress of about 1 GPa, and aged them: it put a vacancy (neutral, and +2) or a proton at each O, or a hydride beside each metal atom, relaxed, undid that and relaxed again, and kept any form that was over 0.04 eV lower with no O–O or metal–metal bond. A wider search can still find lower ones. A sputtered or ALD film isn't made so, and its structure may differ.", "known_errors": "At 30 sites of ten such defects in three compositions, r²SCAN's search was repeated with up to twice the starts and other random shakes. Of their 55 forms, 51 kept their energy within 0.05 eV. The other four differed by 0.3 to 0.5 eV (20 to 35% of r²SCAN's mean gap), two each way, so a search can miss a lower form. The two that fell were among the five traps beside F or Cl, so the level (+1/−1) may well be too high, there by 0.15 eV. In cells four times as large, relaxed again in r²SCAN at the lower cutoff and with no new search, 55 formation energies moved by 0.13 eV, and 39 levels by 0.12 (root mean squares; both about 9% of that gap). Those of charged added O, of two holes and of two trapped electrons moved by up to 0.5. At the same structures, 16 r²SCAN levels differed in VASP by 0.04 eV, and 47 formation energies by 0.08 (root mean squares; 3 and 6% of that gap). At 15 sites this defect's formation energy at +1 was higher there, by 0.13 eV (9%) on average, for a reason that we haven't traced. From each method's conduction edge, 27 two-electron levels of added O, and of N, F or Cl in an O's place, lay on average 0.60 eV higher in r²SCAN than in the RPA with G₀W₀'s edge, and 0.42 higher in HSE06 (20 and 14% of G₀W₀'s gap). DD-PBE0's and HISS's differed from the RPA's by 2 and 4% of it (root mean squares).", "lab_check": "No energy or level of this defect in an amorphous film was compared with a measurement, so those and their trends with composition are unchecked. In crystals, the enthalpies of making ZnCl₂, GaCl₃ and InCl₃ from their metals' oxides and Cl₂, with O₂ given off, were compared with measured ones, at 298 K and with r²SCAN's harmonic modes. HSE06's were 0.06 eV off for each Cl (a root mean square; 25% of these small enthalpies), within our bar of 0.2 eV, r²SCAN's 28%, DD-PBE0's 24% and HISS's 9%. HSE06's changes between metals were off by 12% of the measured changes, within our bar of 50%. None has dispersion, which would lower these open crystals, so errors may cancel there. HSE06's gap of amorphous InGaZnO₄ is 21% under measured ones, and DD-PBE0's and HISS's are 8 to 9% over.", "cell": {"atoms": "In12 Ga60 O108", "side_Å": 12.94, "film's_density_g/cm³": 5.5}, "site": "cell 7, site 94 (Ga3), an O that was chosen at random, apart from its cell's others", "that_O_in_the_perfect_film": {"its_metals_(and_how_many_O_each_has)": "Ga at 1.83 Å (5 O), Ga at 1.95 Å (6 O), Ga at 1.95 Å (5 O)", "Bader_charge_e": -1.33, "electron's_potential_energy_over_the_mean_at_O_eV": 0.34, "atoms_within_3.5_Å_of_it_xyz": "O 0.00 0.00 0.00; Ga -1.00 -1.25 -0.90; Ga -0.69 1.71 0.65; Ga 1.80 0.36 0.67; O 0.95 1.68 1.73; O 0.21 2.72 -0.74; O 2.54 0.62 -1.09; O 0.08 -2.72 -0.84; O -1.87 0.76 2.01; O -2.35 1.59 -0.41; O -0.23 -0.92 -2.87; O 2.27 -1.00 1.91; O -2.04 -2.27 0.83; O -2.84 -1.21 -1.37"}, "cell's_gap_eV": {"r²SCAN": 2.04, "HSE06": 3.14, "DD-PBE0": 4.32, "HISS": 4.13, "HSE06, relaxed": 3.17}, "calculated_static_permittivity_in_the_correction": 11.8, "charges": [{"charge": "+1", "starting_structures": "26", "it_is": "a chloride ion", "its_anions": [{"atom": "Cl", "its_metals_(and_how_many_O_each_has)": "Ga at 2.35 Å (5 O), Ga at 2.43 Å (4 O), Ga at 2.47 Å (5 O)", "Bader_charge_e": -0.66}], "from_the_chosen_site_Å": 0.3, "film's_change": {"furthest_move": "O by 1.06 Å", "move_over_0.5_Å": "3 O and 4 Ga", "bonds_broken": "1 In–O and 7 Ga–O", "bonds_made": "4 Ga–O"}, "atoms_within_3.5_Å_xyz": "Cl 0.00 0.00 0.00; Ga -1.43 -1.49 -1.12; Ga 2.10 0.83 0.89; Ga -0.69 2.21 0.87; O -0.29 -2.83 -0.10; O -1.50 1.09 2.24; O -0.13 -0.83 -2.79; O 2.64 0.92 -0.92; O 1.11 2.19 1.66; O -2.64 -1.47 0.36; O -2.32 1.98 -0.21; O 0.14 3.02 -0.67; O 2.31 -0.48 2.21; O -2.55 -0.28 -2.15; O 2.61 -1.83 -1.02; In 2.16 -0.48 -2.64; Ga -1.28 0.62 -3.19", "its_own_atoms'_wavenumbers_cm⁻¹": [307, 219, 131], "formation_energy_eV": {"r²SCAN": 1.74, "HSE06": 2.04, "DD-PBE0": 2.48, "HISS": 2.33, "HSE06, relaxed": 2.08}, "of_which_the_images'_correction_in_r²SCAN_eV": 0.08, "to_add_for_a_free_energy_eV": {"against": "1 bar of Cl₂ and 0.2 bar of O₂"}}, {"charge": "−1", "starting_structures": "42, of which 19 shared their charge with a band, or had no bond to hold it", "it_is": "a chloride ion, with two electrons trapped near it", "its_anions": [{"atom": "Cl", "its_metals_(and_how_many_O_each_has)": "Ga at 2.37 Å (4 O), Ga at 2.39 Å (4 O), Ga at 2.47 Å (5 O)", "Bader_charge_e": -0.66}], "trapped_electrons": {"of_the_highest_filled_level": "Ga with 4 O has 19% (and gains 0.56 e), In with 4 O has 18% (and gains 0.52 e)", "closest_of_those_metals": "Ga–In at 2.77 Å, against 3.39 in the perfect film"}, "from_the_chosen_site_Å": 0.31, "film's_change": {"furthest_move": "O by 1.11 Å", "move_over_0.5_Å": "1 O and 2 Ga", "bonds_broken": "3 In–O and 3 Ga–O", "bonds_made": "3 Ga–O"}, "atoms_within_3.5_Å_xyz": "Cl 0.00 0.00 0.00; Ga -1.15 -1.51 -1.41; Ga 2.14 0.73 0.76; Ga -0.66 2.20 0.89; O 0.09 -2.72 -0.68; O -1.44 1.08 2.25; O 1.19 2.08 1.62; O -2.06 -2.03 0.72; O 2.69 0.75 -1.09; O -2.27 1.94 -0.31; O -0.09 -0.85 -2.90; O 0.13 3.06 -0.60; O 2.46 -0.66 1.97; O -2.95 -0.94 -1.42", "its_own_atoms'_wavenumbers_cm⁻¹": [314, 227, 136], "trapped_electrons'_Kohn–Sham_level_from_the_conduction_edge_eV": {"r²SCAN": -0.37, "HSE06": -0.98, "DD-PBE0": -1.98, "HISS": -1.48, "HSE06, relaxed": -1.08}, "formation_energy_eV": {"r²SCAN": 3.38, "HSE06": 3.16, "DD-PBE0": 2.63, "HISS": 2.86, "HSE06, relaxed": 3.13}, "of_which_the_images'_correction_in_r²SCAN_eV": 0.13, "to_add_for_a_free_energy_eV": {"against": "1 bar of Cl₂ and 0.2 bar of O₂", "100 °C": -0.04}}], "between_the_charges'_forms_in_r²SCAN_Å": {"+1 and −1": 0.1}, "levels_from_the_conduction_edge_eV": {"(+1/−1)": {"r²SCAN": 0.82, "HSE06": 0.56, "DD-PBE0": 0.08, "HISS": 0.26, "HSE06, relaxed": 0.53}}, "stablest_of_these_charges_at_the_conduction_edge,_before_any_hop": {"r²SCAN": "+1", "HSE06": "+1", "DD-PBE0": "+1", "HISS": "+1", "HSE06, relaxed": "+1"}, "those_methods_agree_on_it": true, "formation_energy_of_this_site's_bare_vacancy,_before_any_settling_elsewhere,_by_charge_eV": {"+2": {"r²SCAN": 4.06, "HSE06": 4.29, "DD-PBE0": 5.29, "HISS": 5.17, "HSE06, relaxed": 4.35}, "0": {"r²SCAN": 4.5, "HSE06": 4.29, "DD-PBE0": 4.37, "HISS": 4.67, "HSE06, relaxed": 4.29}}, "energy_of_filling_it_from_½Cl₂,_with_electrons_at_the_conduction_edge_eV": {"from charge 0 to +1": {"r²SCAN": -2.76, "HSE06": -2.25, "DD-PBE0": -1.9, "HISS": -2.33, "HSE06, relaxed": -2.21}, "from charge +2 to +1": {"r²SCAN": -2.32, "HSE06": -2.25, "DD-PBE0": -2.82, "HISS": -2.84, "HSE06, relaxed": -2.27}}, "if_it_parts_into_that_vacancy_and_a_distant_ion": {"added_ions_compared_in_this_cell": 1, "formation_energy_of_the_lowest_at_−1_eV": {"r²SCAN": -0.42, "HSE06": -0.2, "DD-PBE0": -0.69, "HISS": -0.51, "HSE06, relaxed": -0.23}, "its_sum_with_the_neutral_vacancy's_eV": {"r²SCAN": 4.09, "HSE06": 4.09, "DD-PBE0": 3.68, "HISS": 4.15, "HSE06, relaxed": 4.06}, "that_sum_over_the_searched_form_at_−1_eV": {"r²SCAN": 0.71, "HSE06": 0.93, "DD-PBE0": 1.05, "HISS": 1.29, "HSE06, relaxed": 0.93}, "level_(+1/−1)_with_that_sum,_from_the_conduction_edge_eV": {"r²SCAN": 1.17, "HSE06": 1.02, "DD-PBE0": 0.6, "HISS": 0.91, "HSE06, relaxed": 0.99}}, "notes": ["At charge +1, this is the form into which it settled while its hops were searched, 0.12 eV under the first search's lowest in r²SCAN. ", "At charge −1, in r²SCAN, the highest filled level lies within 0.55 eV of the conduction edge, so in a larger cell the band may take its electrons.", "At charge +1, the film doesn't go back once the defect is undone, but in r²SCAN stays 0.37 eV over where it began.", "In r²SCAN, HSE06, DD-PBE0, HISS and relaxed HSE06 it's a shallow donor here, unless the ion can leave its site behind, and this form at −1 is at most metastable."], "note_on_the_runs": "A run of rough relaxations has up to four, with the time of all and the steps of the longest.", "run_times": ["rough r²SCAN relaxations of a search, in our DFT code, 30 runs (180 atoms): 119 to 1,673 s each on 4 vCPUs (AMD EPYC, AMD EPYC 9755, Intel Xeon).", "relaxations with a learned potential, and not DFT (180 atoms): 7 s on one shared H100.", "r²SCAN relaxation and single point, in our DFT code, 4 runs (180 atoms): 162 to 325 s each on 8 vCPUs (AMD EPYC, AMD EPYC 9755, Intel Xeon 6975P-C).", "single points in HSE06, DD-PBE0, HISS, with the search for lower states, in our DFT code, 3 runs (180 atoms): 39 to 46 s each on one H100.", "HSE06 relaxation and single point, in our DFT code, 3 runs (180 atoms): 22 to 24 s each on one H100.", "r²SCAN force constants by finite differences, in our DFT code, 4 runs (180 atoms): 256 to 365 s each on 8 vCPUs (AMD EPYC, AMD EPYC 9755, Intel Xeon).", "the molecule Cl₂ in each method, with its modes, in our DFT code (2 atoms): 158 s on 8 vCPUs (AMD EPYC).", "the molecule O₂ in each method, in our DFT code (2 atoms): 52 s on one H200.", "rough r²SCAN relaxations of a search, in our DFT code (180 atoms): 9 s on one H200.", "r²SCAN relaxation and single point, in our DFT code (180 atoms): 15 s on one H200.", "single points in HSE06, DD-PBE0, HISS, with the search for lower states, in our DFT code (180 atoms): 36 s on one H200.", "HSE06 relaxation and single point, in our DFT code (180 atoms): 20 s on one H200.", "single points in r²SCAN, HSE06, DD-PBE0, HISS, with the search for lower states, in our DFT code (180 atoms): 120 s on one H200.", "single points in HSE06, with the search for lower states, in our DFT code (180 atoms): 35 s on one H200."]}